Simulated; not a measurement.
{"formula": "C2HO2Br3", "space_group": "C2/c", "property": "relaxed structure and formation energy", "method": {"name": "r²SCAN+rVV10", "program": "dft", "known_error": "On molecular and organic crystals with hydrogen in our tests, none with a Hubbard U, it put 14 formation energies 0.1 eV per atom below their measured enthalpies, and made volumes 5% too small, on average. Its competing phases and elements may have used any of our builds. Put on one zero, their energies agreed within 0.13 meV per atom in nine of ten, but about one magnetic run in fifty ended in another state."}, "notes": ["The hull is built from a list of measured and predicted phases of these elements, in the same method. Most of those were relaxed by a learned potential and then loosely by DFT, which in a few left the potential's cell as it was.", "The cohesive energy is relative to free atoms, and not to free molecules.", "A label such as C1 counts that element's sites, in the structure's order.", "The formation energy is relative to graphite, H₂ molecules, O₂ molecules and solid Br₂.", "In a crystal of molecules, the gap in r²SCAN+rVV10 was typically 35 to 45% narrower than by G₀W₀ in our tests."], "values": {"formation_energy_eV_per_atom": -0.435, "energy_above_hull_meV_per_atom": 170, "cohesive_energy_eV_per_atom": 3.92, "band_gap_eV": 3.76, "gap_is_direct": false, "least_direct_gap_eV": 3.79, "density_g_per_cm3": 3.28, "volume_Å3_per_atom": 18.78, "magnetic_order": "none", "dimensions_of_bonding": 0, "is_polar": false, "nearest_neighbours_Å": {"H–O": 1.01, "C–O": 1.22, "C–C": 1.54, "C–Br": 1.94}, "neighbours": {"C1": "2 O at 1.22 and 1.30 Å (126° apart) and 1 C at 1.54 Å", "C2": "1 C at 1.54 Å and 3 Br (2 at 1.94 and 1 at 1.95 Å)", "H": "1 O at 1.01 Å, facing 1 O at 1.63 Å (O–H···O 178°)", "O1": "1 C at 1.22 Å", "O2": "1 H at 1.01 Å and 1 C at 1.30 Å", "Br1, Br2 and Br3": "1 C at 1.94 to 1.95 Å"}, "lowest_mixture_of_other_formulas": [{"formula": "Br2", "share_of_atoms": 0.333}, {"formula": "CO2", "space_group": "Pa-3", "share_of_atoms": 0.312, "formation_energy_eV_per_atom": -1.384, "structure_is_from": "the Materials Project"}, {"formula": "(H3O)Br", "space_group": "R3m", "share_of_atoms": 0.208, "formation_energy_eV_per_atom": -0.827, "structure_is_from": "the Materials Project"}, {"formula": "C", "share_of_atoms": 0.146}], "energy_above_that_mixture_meV_per_atom": 170}, "measured": ["The calculation began from the structure of COD 2201821 (doi:10.1107/S1600536803007268).", "Measured: volume 19.52 Å³/atom (133 K, diffraction)."], "structure": {"cell": {"a": 11.149, "b": 5.73, "c": 19.329, "beta": 103.24}, "sites": [["C", "8f", 0.0603, 0.2393, 0.0653], ["C", "8f", 0.1059, 0.4194, 0.1243], ["H", "8f", 0.1122, -0.0053, 0.0138], ["O", "8f", 0.0498, 0.2116, 0.4596], ["O", "8f", 0.1488, 0.1214, 0.0483], ["Br", "8f", 0.0232, 0.359, 0.8713], ["Br", "8f", 0.1482, 0.2366, 0.2117], ["Br", "8f", 0.2505, 0.418, 0.6089]], "relaxed_in": "r²SCAN+rVV10", "before_relaxation": {"source": "a measured one from the Crystallography Open Database", "space_group": "C2/c", "cell": {"a": 11.168, "b": 5.797, "c": 19.821, "beta": 103.13}, "sites": [["C", "8f", 0.0599, 0.2358, 0.066], ["C", "8f", 0.1044, 0.4116, 0.1244], ["H", "8f", 0.134, 0.014, 0.028], ["O", "8f", 0.0494, 0.2079, 0.4589], ["O", "8f", 0.1499, 0.1241, 0.0491], ["Br", "8f", 0.0255, 0.3756, 0.8695], ["Br", "8f", 0.1493, 0.2299, 0.2088], ["Br", "8f", 0.2461, 0.4203, 0.6101]]}}, "notes_on_the_results": {"notes": ["DFT reaches this structure both by itself and after a learned potential has taken the relaxation's first steps. No distortion of lower symmetry was looked for, except any that an order of spins or orbitals brings, so the crystal may be unstable against one.", "The strongest bonds, judged by their lengths, form separate C₂HO₂Br₃ groups, and the shortest contact between those is H–O at 1.63 Å. Between atoms other than H it is O–O at 2.63 Å.", "No moments survive from a start with parallel spins.", "The band gap is indirect, from a point near k = (0, 0.57, 0) to a point near k = (1, 0.14, 0). The least direct gap lies at a point near k = (1, 0.08, 0). Here k is in the reciprocal axes of the conventional cell."]}, "run_times": {"relaxation_and_ground_state": ["The learned potential PET-MAD, first guess at the structure, which DFT may not use (32 atoms): 21 s on 4 vCPUs (AMD EPYC).", "r²SCAN+rVV10 single point, 2 runs (32 atoms, 15 k-points, spin-polarised): 9 to 11 s each on 16 vCPUs (AMD EPYC).", "r²SCAN+rVV10 relaxation, 4 runs (32 atoms): from 14 s (12 k-points, 5 steps) to 16 s (12 k-points, 10 steps) on 16 vCPUs (AMD EPYC), summing to 60 s.", "r²SCAN+rVV10 single point with band energies, 3 runs (32 atoms, 15 k-points): from 8 s (bands at 29 k-points) to 17 s (bands at 30 k-points) on 16 vCPUs (AMD EPYC), summing to 37 s.", "Together these used 33 vCPU-minutes."]}}